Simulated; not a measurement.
{"formula": "K3In2Bi2", "space_group": "Immm", "property": "orbital make-up of the electronic states", "method": {"name": "r²SCAN+rVV10, with Löwdin's projections of the states", "program": "our DFT code", "known_error": "In our tests on 61 crystals, our DFT code and VASP agreed within 0.05 eV on a centre and 1 point on a share nine times in ten, but another choice of orbitals often changes a share by 10 to 60% of itself, and typically moves a centre by 0.1 eV, or by 0.3 for an early metal's d and 0.7 for a metal's p."}, "notes": ["Our DFT code projects the states on free atoms' orbitals, made orthogonal by Löwdin's method, and our own script averages over energy, so counts and shares are approximate.", "A shell's centre is the mean energy of the middle 80% of its filled states, over all its element's atoms, and its marks are the means around their 10% and 90% points. Its count includes its share of the bonds, so a formally empty shell has one too.", "Energies are from the Fermi level, and states are counted down to −17 eV. A shell may have gaps between its marks, so its centre is a mean and needn't be a level. Weight in a distant band can pull a mark far out, and the centre too.", "Densities of states are of both spins, and are converged to about 5%, except beside narrow peaks and in dips. Those at the Fermi level are averaged over about 0.1 eV, so beside a steep edge they take in its tail.", "The empty d shell of K isn't projected on, though those of Ca, Sr and Ba are. So the other atoms' figures take in part of that weight, and can read up to about a fifth higher than they would beside one of those three.", "The rest of the states lies in shells that aren't named, such as most elements' outer s, or in no orbital, as between the atoms. Most metals' empty p shells aren't projected on, so their neighbours' counts and shares take in part of that weight.", "These states are calculated without spin–orbit coupling, which would split Bi 6p and In 5p."], "values": {"filled_shells": {"K 3p": {"electrons_per_atom": 6.0, "centre_eV": -15.23, "lower_mark_eV": -15.3, "upper_mark_eV": -15.1}, "In 5s": {"electrons_per_atom": 1.2, "centre_eV": -5.78, "lower_mark_eV": -8.8, "upper_mark_eV": -3.8}, "In 5p": {"electrons_per_atom": 2.1, "centre_eV": null, "lower_mark_eV": null, "upper_mark_eV": -0.5}, "Bi 6s": {"electrons_per_atom": 1.7, "centre_eV": -10.84, "lower_mark_eV": -11.1, "upper_mark_eV": -8.3}, "Bi 6p": {"electrons_per_atom": 3.9, "centre_eV": -1.98, "lower_mark_eV": -4.5, "upper_mark_eV": -1.0}}, "states_at_the_fermi_level_per_eV_per_atom": 0.23, "mean_states_per_eV_per_atom_in_ranges_from_the_fermi_level": {"−1.5 to 0 eV": 0.39, "−0.3 to 0 eV": 0.28, "0 to 0.3 eV": 0.2, "0 to 1.5 eV": 0.38}, "shares_at_the_fermi_level_percent": {"In 5p": 59, "Bi 6p": 27, "In 5s": 1, "Bi 6s": 1, "the rest": 12}, "states_at_the_fermi_level_per_eV_per_atom_of_its_element": {"In 5s": 0.01, "In 5p": 0.47, "Bi 6s": 0.009, "Bi 6p": 0.22}}, "structure": {"cell": {"a": 4.669, "b": 5.462, "c": 21.366}, "sites": [["K", "2a", 0, 0, 0], ["K", "4j", 0.5, 0, 0.1846], ["In", "4i", 0, 0, 0.436], ["Bi", "4j", 0.5, 0, 0.3566]], "relaxed_in": "r²SCAN+rVV10", "starting_structure": "a calculated one from the Alexandria database"}, "ground_state": {"method": "r²SCAN+rVV10", "program": "our DFT code", "energy_above_hull_meV_per_atom": 32, "magnetic_order": "none"}, "notes_on_the_results": {"notes": ["Part of In 5p lies far down, among the s bands, which pull its lower mark down to −9.2 eV, and can pull its centre too, which comes out at −2.64 eV, so neither is given as a value.", "Within 1.5 eV of the Fermi level the density of states, per eV and atom and averaged over about 0.1 eV, is highest (0.81) at the lower end of that range. Within 1.5 eV of the Fermi level it is lowest (0.091) at −0.65 eV."]}, "run_times": {"this_property": ["Our DFT code, r²SCAN+rVV10 single point with density of states (7 atoms, 8×8×8 k-mesh, 15×15×15 k-mesh for the density of states): 25 s on 16 vCPUs (AMD EPYC)."]}}